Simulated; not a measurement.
{"property": "energy of a planar fault", "host": "Zn", "host_structure": "hcp", "fault": "inclusion of four cubically stacked layers on (0 0 0 1)", "series": ["The inclusion of four cubically stacked layers on (0 0 0 1) in hcp crystals", "Planar faults in hcp Zn"], "definition": "The energy is the excess over the perfect crystal, for each unit of the fault's area. The energy is the whole inclusion's, with both its faces.", "method": "r²SCAN, with plane waves and PAW, in a periodic cell of 12 atoms with no vacuum, and one fault in its 30 Å. The stacking defines the structure, so none was searched for. The atoms and the cell relaxed along the normal, keeping the threefold symmetry. The plane waves faded out smoothly about a cutoff of 360 eV, with Gaussian smearing of 0.2 eV, and energies are taken to zero width. The k-mesh was 43×43×4 (generalised), shifted off Γ. The DFT code's search for lower electronic states ran on each final structure, and included magnetic ones. PBEsol, RPBE and LDA repeated it as single points on r²SCAN's structures, at 300, 300 and 300 eV. The structures were scaled by 0.995 for PBEsol, 1.032 for RPBE and 0.981 for LDA, which brings the pure host to that functional's own volume. There is no spin–orbit coupling, and no vibration or temperature. Neighbours are listed out to 3.18 Å, or to 1.22 times the nearest one's distance if that is more.", "known_errors": "Against measured intrinsic faults in eight fcc metals, three of them from compilations, the median error was 7% (11 mJ/m²) in r²SCAN, 9% in PBEsol and 21% in RPBE. Other stackings weren't checked, nor any hcp metal but Co. Cells half as long again moved 14 faults' energies by 1.2 mJ/m² (0.5%) on average, and at most by 9 (2.5%). A metal's expansion is an estimate, corrected by its leftover stress and a guessed stiffness, and can differ by 0.05 Å from its relaxed structure's.", "fault_energy_mJ_per_m2": {"r2SCAN": 258, "PBEsol": 269, "RPBE": 167, "LDA": 280}, "agreement": "The methods agree on the sign. They span 113, or 46% of their mean size.", "at_the_fault_r2SCAN": {"energy_for_each_cell_of_the_plane_meV": 94.6, "area_of_that_cell_ang2": 5.87, "expansion_along_the_normal_ang": 0.3, "before_relaxing_mJ_per_m2": 278, "layers_by_cubic_or_hexagonal_stacking": "hhhhcccchhhh", "nearest_inequivalent_atoms": [{"element": "Zn", "height_ang": -3.83, "stacking": "cubic", "neighbours_ang": "6 Zn at 2.604, 3 Zn at 2.914, 3 Zn at 2.961", "bader_charge_e": 0.0}, {"element": "Zn", "height_ang": -1.28, "stacking": "cubic", "neighbours_ang": "6 Zn at 2.604, 3 Zn at 2.961, 3 Zn at 2.969", "bader_charge_e": 0.0}]}, "perfect_crystal_r2SCAN": {"space_group": "P6_3/mmc (194)", "unstrained_cell_to_which_the_indices_refer": {"a_ang": 2.604, "b_ang": 2.604, "c_ang": 4.93, "alpha": 90.0, "beta": 90.0, "gamma": 120.0}, "bulk_modulus_at_fixed_shape_and_sites_GPa": 91, "atoms": [{"element": "Zn", "neighbours_ang": "6 Zn at 2.604, 6 Zn at 2.887", "bader_charge_e": 0.0}]}, "structure_r2SCAN": {"space_group": "R-3m (166)", "cell_ang": [[2.604, 0.0, 0.0], [1.302, 2.255, 0.0], [-1.302, 0.752, 29.877]], "atoms_ang": ["Zn 0.000 0.000 -0.149", "Zn 2.604 1.504 2.314", "Zn 1.302 2.255 4.773", "Zn 2.604 1.504 7.230", "Zn 1.302 2.255 9.725", "Zn 1.302 0.752 12.276", "Zn 0.000 1.504 14.837", "Zn 1.302 2.255 17.388", "Zn 1.302 0.752 19.884", "Zn 1.302 2.255 22.341", "Zn 1.302 0.752 24.800", "Zn 1.302 2.255 27.262"]}, "run_times": ["r²SCAN relaxation of the perfect crystal, in the DFT code (2 atoms): 13 s on 8 vCPUs (AMD EPYC).", "r²SCAN relaxation of a fault, with single points of it and of the perfect crystal, in the DFT code (12 atoms): 323 s on 16 vCPUs (AMD EPYC 9755).", "PBEsol search for the perfect crystal's volume, in the DFT code (2 atoms): 23 s on 8 vCPUs (Intel Xeon).", "PBEsol single points on r²SCAN's structures, in the DFT code (12 atoms): 88 s on 16 vCPUs (Intel Xeon 6975P-C).", "RPBE search for the perfect crystal's volume, in the DFT code (2 atoms): 33 s on 8 vCPUs (Intel Xeon).", "RPBE single points on r²SCAN's structures, in the DFT code (12 atoms): 74 s on 16 vCPUs (Intel Xeon 6975P-C).", "LDA search for the perfect crystal's volume, in the DFT code (2 atoms): 23 s on 8 vCPUs (Intel Xeon).", "LDA single points on r²SCAN's structures, in the DFT code (12 atoms): 80 s on 16 vCPUs (AMD EPYC 9755)."]}